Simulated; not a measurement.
{"formula": "Na2CaUCl8", "space_group": "P2/m", "property": "orbital make-up of the electronic states", "method": {"name": "r²SCAN+U (U = 1 eV on uranium), with Löwdin's projections of the states", "program": "dft", "known_error": "We haven't tested it with a U on an f shell, and without a U another choice of orbitals often changes a share by 10 to 60% of itself, and typically moves a centre by 0.1 eV, or by 0.3 for an early metal's d and 0.7 for a metal's p."}, "notes": ["The DFT code projects the states on free atoms' orbitals, made orthogonal by Löwdin's method, and our own script averages over energy, so counts and shares are approximate.", "A shell's centre is the mean energy of the middle 80% of its filled states, over all its element's atoms, and its marks are the means around their 10% and 90% points. Its count includes its share of the bonds, so a formally empty shell has one too.", "Energies are from the valence-band top, and states are counted down to −12 eV, or −17 for U 6d and Cl 3p. A shell may have gaps between its marks, so its centre is a mean and needn't be a level. Weight in a distant band can pull a mark far out, and the centre too.", "The U lowers the filled states of the shell that it acts on and raises the empty ones, so these figures depend on its size.", "In reality the 5f states of U are much changed by spin–orbit coupling and by correlation, which are left out, so their figures are only a rough guide.", "The shares of the highest filled and the lowest empty state are means over any states that are degenerate with them. Those within 0.3 eV can differ, since a flatter band nearby can outweigh that state.", "The rest of the states lies in shells that aren't named, such as most elements' outer s, or in no orbital, as between the atoms. Most metals' empty p shells aren't projected on, so their neighbours' counts and shares take in part of that weight.", "The empty d shell of Ca is projected on for the shares, and not for the counts.", "The d shells of Ca and U are wide enough to take in part of the neighbours' states, so their weight in the filled states can be too high.", "The remaining notes are on the crystal's structure and ground state.", "The ground state's moments on uranium are the spins alone, without the orbital moments that spin–orbit coupling brings. The real moments on uranium, and their order, may be quite different, or they may vanish.", "In our tests on UO₂, CeO₂ and CeF₃, the gap in r²SCAN+U was about 1 to 3 eV too narrow (against the measured gaps in Chen and Kaltsoyannis, J. Phys. Chem. C 126, 11426, 2022; Lukens et al., Chemical Science, 2023; and Itoh et al., Journal of Luminescence, 2009).", "With spin–orbit coupling a gap in r²SCAN+U is usually too narrow, so it needn't be nearer the real one than the gap without.", "r²SCAN+U can choose the wrong magnetic order, or give one to a crystal that really has none."], "caution": "The crystal's structure or ground state is in some doubt; see the notes after the results.", "values": {"filled_shells": {"U 6d": {"electrons_per_atom": 2.1, "centre_eV": null, "lower_mark_eV": null, "upper_mark_eV": -2.5}, "U 5f": {"electrons_per_atom": 2.7, "centre_eV": -0.77, "lower_mark_eV": -2.4, "upper_mark_eV": 0.0}, "Cl 3p": {"electrons_per_atom": 5.5, "centre_eV": -2.06, "lower_mark_eV": -3.3, "upper_mark_eV": -0.8}}, "shares_within_0.3_eV_of_the_valence_band_top_percent": {"U 5f": 84, "Cl 3p": 15, "the rest": 1}, "shares_within_0.3_eV_of_the_conduction_band_bottom_percent": {"U 5f": 86, "Cl 3p": 12, "the rest": 2}, "shares_of_the_highest_filled_state_percent": {"U 5f": 82, "Cl 3p": 18, "the rest": 1}, "shares_of_the_lowest_empty_state_percent": {"U 5f": 87, "Cl 3p": 10, "Ca 3d": 1, "the rest": 2}, "other_spins_edge_below_the_valence_band_top_eV": 0.51, "other_spins_edge_above_the_conduction_band_bottom_eV": 0.93, "top_and_bottom_have_opposite_spins": false}, "structure": {"cell": {"a": 6.322, "b": 8.321, "c": 6.528, "beta": 92.77}, "sites": [["Na", "2i", 0, 0.2343, 0], ["Ca", "1g", 0.5, 0, 0.5], ["U", "1h", 0.5, 0.5, 0.5], ["Cl", "2m", 0.2336, 0, 0.1793], ["Cl", "2n", 0.2339, 0.5, 0.1799], ["Cl", "4o", 0.2777, 0.2649, 0.6608]], "relaxed_in": "r²SCAN+U (U = 1 eV on uranium)", "starting_structure": "a calculated one from the Alexandria database"}, "ground_state": {"method": "r²SCAN+U", "program": "dft", "energy_above_hull_meV_per_atom": 32, "magnetic_order": "ferromagnetic", "kind_of_order_is_decided_in_this_method": false}, "notes_on_the_results": {"notes": ["Part of U 6d lies far down, among the s bands, which pull its lower mark down to −14.7 eV, and can pull its centre too, which comes out at −5.22 eV, so neither is given as a value.", "The remaining notes are on the crystal's structure and ground state.", "The magnetic order is undecided, since the lowest states are too close to rank with confidence.", "The electrons with a U may settle in several states, and this is the lowest that a search found in this cell."]}, "run_times": {"this_property": ["r²SCAN+U single point with density of states, 2 runs (12 atoms, 48 k-points, 567-point k-mesh for the density of states, spin-polarised): 66 s to 2.0 min each on 16 vCPUs (Intel Xeon).", "Of these, the runs added for the analysis of the shells (methods run: r²SCAN+U) used 18 vCPU-minutes.", "Of these, the runs added for the analysis of the band edges (methods run: r²SCAN+U) used 33 vCPU-minutes.", "A calculation may also rest on runs that weren't added for it."]}}